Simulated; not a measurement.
{"formula": "Ba6Pt2IBr3", "space_group": "C2/m", "property": "orbital make-up of the electronic states", "method": {"name": "r²SCAN+rVV10, with Löwdin's projections of the states", "program": "our DFT code", "known_error": "In our tests on 61 crystals, our DFT code and VASP agreed within 0.05 eV on a centre and 1 point on a share nine times in ten, but another choice of orbitals often changes a share by 10 to 60% of itself, and typically moves a centre by 0.1 eV, or by 0.3 for an early metal's d and 0.7 for a metal's p."}, "notes": ["Our DFT code projects the states on free atoms' orbitals, made orthogonal by Löwdin's method, and our own script averages over energy, so counts and shares are approximate.", "A shell's centre is the mean energy of the middle 80% of its filled states, over all its element's atoms, and its marks are the means around their 10% and 90% points. Its count includes its share of the bonds, so a formally empty shell has one too.", "Energies are from the Fermi level, and states are counted down to −12 eV, or −17 for Ba 5p, I 5p and Br 4p. A shell may have gaps between its marks, so its centre is a mean and needn't be a level. Weight in a distant band can pull a mark far out, and the centre too.", "Densities of states are of both spins, and are converged to about 5%, except beside narrow peaks and in dips. Those at the Fermi level are averaged over about 0.1 eV, so beside a steep edge they take in its tail.", "The rest of the states lies in shells that aren't named, such as most elements' outer s, or in no orbital, as between the atoms. Most metals' empty p shells aren't projected on, so their neighbours' counts and shares take in part of that weight.", "The empty d shell of Ba is projected on for the shares, and not for the counts.", "The d shell of Ba is wide enough to take in part of the neighbours' states, so its weight at the Fermi level can be too high.", "These states are calculated without spin–orbit coupling, which would split Ba 5p, Br 4p, I 5p and Pt 5d."], "structure": {"cell": {"a": 20.608, "b": 4.561, "c": 9.847, "beta": 104.59}, "sites": [["Ba", "4i", 0.1763, 0, 0.5644], ["Ba", "4i", 0.1795, 0, 0.1239], ["Ba", "4i", 0.4794, 0, 0.7282], ["Pt", "4i", 0.33, 0, 0.6652], ["I", "2a", 0, 0, 0], ["Br", "2c", 0, 0, 0.5], ["Br", "4i", 0.3497, 0, 0.1619]], "relaxed_in": "r²SCAN+rVV10", "starting_structure": "a calculated one from the Alexandria database"}, "values": {"filled_shells": {"Ba 5p": {"electrons_per_atom": 5.9, "centre_eV": -14.6, "lower_mark_eV": -15.0, "upper_mark_eV": -14.1}, "Pt 5d": {"electrons_per_atom": 9.5, "centre_eV": -3.14, "lower_mark_eV": -3.4, "upper_mark_eV": -2.9}, "I 5p": {"electrons_per_atom": 5.7, "centre_eV": -5.55, "lower_mark_eV": -6.2, "upper_mark_eV": -5.1}, "Br 4p": {"electrons_per_atom": 5.8, "centre_eV": -5.77, "lower_mark_eV": -6.3, "upper_mark_eV": -5.3}}, "states_at_the_fermi_level_per_eV_per_atom": 0.41, "mean_states_per_eV_per_atom_in_ranges_from_the_fermi_level": {"−1.5 to 0 eV": 0.22, "−0.3 to 0 eV": 0.59, "0 to 0.3 eV": 0.51, "0 to 1.5 eV": 0.79}, "shares_at_the_fermi_level_percent": {"Ba 5d": 74, "Br 4p": 3, "Pt 5d": 2, "the rest": 21}, "states_at_the_fermi_level_per_eV_per_atom_of_its_element": {"Ba 5d": 0.6, "Pt 5d": 0.039, "I 5p": 0.023, "Br 4p": 0.048}}, "ground_state": {"method": "r²SCAN+rVV10", "program": "our DFT code", "energy_above_hull_meV_per_atom": 23, "magnetic_order": "none"}, "notes_on_the_results": {"notes": ["Within 1.5 eV of the Fermi level the density of states, per eV and atom and averaged over about 0.1 eV, is highest (1.10) at +1.25 eV. Unaveraged, it is under 0.002, as in a gap or a very light band, from about −2.77 to −0.82 eV."]}, "run_times": {"this_property": ["Our DFT code, r²SCAN+rVV10 single point with density of states, 2 runs (12 atoms, 256 k-points, 1,575-point k-mesh for the density of states): 2.3 to 4.0 min each on 16 vCPUs (Intel Xeon).", "Of these, the runs added for the analysis of the shells (methods run: r²SCAN+rVV10) used 37 vCPU-minutes.", "Of these, the runs added for the analysis of the Fermi level (methods run: r²SCAN+rVV10) used 64 vCPU-minutes.", "A calculation may also rest on runs that weren't added for it."]}}